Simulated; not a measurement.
{"material": "amorphous SiO₂/largely crystalline HfO₂ with an oxide layer of 50% Ba and 50% Te", "family": "dipole layers between amorphous silica and largely crystalline hafnia", "design": {"dopant": "Te", "codopant": "Ba", "share": 50}, "added_cations_1e14_per_cm2": {"Ba": 3.63, "Te": 3.63}, "method": "Learned potentials made this structure. NEP89 quenched the two films, and PET-MAD relaxed them, and then, with every mass set to 25 u, melted the middle of the stack at 5000 K, held it at 3200 K for 4.5 ps, cooled it to 1400 K in 9 ps and then to 100 K, and relaxed it. r²SCAN at 500 eV (PAW, Γ point, dipole correction) then relaxed it for up to 12 steps, towards 0.12 eV/Å. Atoms tagged 0 stayed where the potentials put them, and those tagged 2 moved as one body. The undoped stacks' and crystalline oxides' values were calculated beforehand in the DFT code, with the same PAW files. A threshold shift is the vacuum step of a blank, which is the same stack with a layer of HfO₂, less this stack's.", "check_against_measurements": "This method missed its check: for six elements, differences between mean shifts were 0.32 V off, where 0.25 was allowed and predicting no change gives 0.44. That supports a large change's direction, and not its size. The other quantities are unchecked. No measured shift was compared for Ba. No measured shift was compared for Te.", "limits": "There is no silicon channel, gate metal or fixed charge, and the layer was put at the interface by hand. The potentials have no explicit long-range electrostatics. PET-MAD's energies favour large dipoles more than r²SCAN's do, so it probably exaggerates differences between layers. The slab's free faces can set its gap. The melt's height is fixed by an assumed volume for each oxide, which the added thickness mostly repeats.", "note": "This is one small glass. Its step scatters from glass to glass by 0.6 to 1.2 V, depending on the layer, so only the mean of many is a prediction. A state's shares are as the DFT code divides it among the atoms, and another division would give other shares.", "zero_of_the_shifts": "The blank only adds HfO₂ to HfO₂, which should shift nothing, yet its vacuum step lies 0.26 ± 0.05 V from that of the stack with no layer, for an unknown cause. So the zero of these shifts is unsure by about that much, and those from the blank were mostly more negative than the measured ones.", "threshold_shift_of_all_cells_V": {"mean": -1.042, "standard_error": 0.08, "cells": 127, "mean_from_the_stack_with_no_layer": -0.766}, "r2SCAN": {"vacuum_step_hafnia_less_silica_eV": 0.507, "slab_gap_eV": 2.708, "highest_filled_state_shares": {"O": 0.95, "Si": 0.0, "Hf": 0.05, "Te": 0.0, "Ba": 0.0}, "lowest_empty_state_shares": {"O": 0.44, "Si": 0.03, "Hf": 0.01, "Te": 0.51, "Ba": 0.01}, "threshold_shift_V": -2.506, "largest_force_left_eV_per_angstrom": 0.063, "dopants": {"Ba": {"effective_coordination_number": 6.09, "oxygen_bond_angstrom": 2.758, "share_of_its_oxygens_on_Si": 0.0, "share_of_its_oxygens_on_Hf": 0.81}, "Te": {"effective_coordination_number": 3.07, "oxygen_bond_angstrom": 1.905, "share_of_its_oxygens_on_Si": 0.17, "share_of_its_oxygens_on_Hf": 0.42}}, "Si_O_Si_bridges": 46, "oxygens_on_one_Si": 4, "O_O_bonds": 0}, "HSE06_on_that_structure": {"vacuum_step_hafnia_less_silica_eV": 0.51, "slab_gap_eV": 3.731}, "structure_from_the_learned_potentials": {"cell_angstrom": [10.5, 10.5, 30.0], "elements": "O O O O Si O O Si O O O Si O O Si O O Si O O O O O O O O O O Si O Si O Si O O Si O Si O O O O Si O Si O O Si O O Si Si Si O O Si O O O O O Si Si O Si Si O Si Si Si O O O O O O O O O O O Hf Hf O Hf Hf O O O O O O O O O O O O O Hf O Hf O Hf O O O Hf O O O O Hf O O O O O Hf O Hf O Hf Hf Hf Hf Hf Hf Hf Hf O O O Hf Hf O O Hf O O O Hf O Hf O O Te Te O O O Te O Ba O O Ba Te O O O O Ba Ba", "tags": "10111101010011110011001101001001100010001001010101010111000000010100100111211111222121211122212122222212121112221111221211211111212212222222111211111111111111111111", "positions_angstrom": [[1.123, 2.051, 9.788], [8.316, 8.392, 5.478], [5.503, 3.332, 11.318], [1.937, 0.792, 11.883], [1.562, 2.288, 11.322], [9.09, 4.911, 12.305], [6.318, 6.711, 5.299], [4.157, 3.442, 10.383], [1.421, 1.264, 5.553], [6.315, 0.979, 10.389], [6.534, 1.057, 5.978], [5.37, 5.598, 5.991], [4.286, 9.804, 10.321], [4.166, 4.818, 9.518], [8.891, 9.12, 11.543], [0.253, 2.875, 12.111], [9.181, 1.003, 5.619], [1.27, 0.757, 8.85], [7.984, 10.127, 12.417], [8.047, 2.528, 11.738], [0.269, 9.429, 5.754], [5.67, 9.144, 5.786], [9.001, 7.615, 12.182], [3.496, 7.393, 9.357], [2.613, 5.385, 7.594], [6.888, 6.204, 11.546], [7.86, 4.992, 8.155], [8.038, 2.604, 7.336], [5.86, 6.863, 12.646], [3.978, 0.631, 5.754], [2.709, 4.539, 6.21], [9.118, 6.226, 10.033], [3.749, 8.311, 10.698], [3.137, 3.019, 6.507], [5.168, 0.045, 8.051], [8.206, 8.943, 8.378], [1.312, 9.9, 9.681], [0.126, 0.5, 6.137], [1.202, 4.577, 5.618], [2.591, 0.856, 7.923], [2.814, 3.325, 11.354], [9.595, 8.329, 7.8], [6.825, 8.054, 6.06], [4.687, 7.526, 11.739], [2.78, 1.459, 6.422], [4.151, 2.011, 9.572], [8.992, 4.563, 5.816], [8.492, 6.23, 11.522], [10.44, 6.802, 5.825], [6.106, 1.422, 13.049], [10.389, 5.257, 6.298], [1.401, 9.86, 11.297], [3.793, 6.082, 8.435], [10.396, 9.661, 11.797], [9.464, 3.685, 9.962], [6.505, 2.072, 11.588], [3.939, 5.173, 5.322], [8.042, 10.459, 7.813], [7.034, 8.044, 7.689], [0.086, 0.824, 7.749], [4.993, 6.322, 7.392], [9.786, 8.22, 6.184], [7.77, 4.099, 6.806], [8.325, 9.024, 10.015], [9.235, 4.966, 9.025], [4.961, 0.582, 9.553], [6.305, 4.276, 6.147], [5.329, 0.082, 6.428], [9.337, 3.465, 11.557], [7.97, 1.132, 6.701], [10.423, 5.112, 7.933], [4.744, 10.338, 16.372], [5.44, 5.793, 13.798], [6.624, 7.916, 13.62], [5.686, 7.061, 24.647], [1.607, 7.563, 20.488], [4.48, 3.352, 21.035], [9.827, 1.658, 18.913], [7.445, 1.789, 20.193], [9.031, 9.418, 19.071], [8.449, 1.81, 22.884], [1.729, 8.806, 24.273], [4.315, 0.058, 23.174], [5.035, 2.698, 15.835], [9.562, 3.56, 23.173], [0.274, 5.7, 20.062], [5.727, 5.304, 22.69], [3.092, 0.824, 14.618], [5.006, 7.8, 16.013], [4.83, 2.286, 18.688], [8.128, 7.056, 24.699], [2.876, 0.057, 24.697], [3.2, 5.308, 22.885], [9.914, 3.575, 20.929], [0.435, 7.059, 24.645], [2.046, 5.167, 19.449], [5.686, 3.557, 24.648], [0.478, 8.806, 22.688], [2.876, 3.557, 24.701], [1.728, 5.307, 24.273], [8.127, 0.057, 24.697], [6.981, 8.806, 24.274], [4.335, 4.788, 17.888], [1.729, 1.805, 24.273], [4.35, 7.23, 21.058], [0.477, 5.308, 22.687], [9.748, 0.089, 21.154], [3.25, 8.737, 20.513], [3.877, 8.714, 18.597], [3.199, 1.809, 22.884], [8.451, 8.807, 22.884], [8.448, 5.308, 22.883], [10.478, 8.791, 20.457], [6.965, 7.442, 17.885], [8.588, 7.212, 15.526], [1.499, 10.181, 19.995], [8.127, 3.559, 24.7], [5.727, 1.799, 22.691], [6.505, 6.676, 15.322], [0.476, 1.798, 22.689], [3.44, 3.753, 19.41], [9.479, 7.041, 21.067], [6.979, 1.806, 24.275], [8.865, 8.11, 17.574], [5.683, 9.055, 17.678], [8.57, 3.384, 19.365], [0.539, 1.558, 20.536], [7.994, 0.591, 18.532], [4.314, 3.559, 23.177], [5.479, 1.541, 20.47], [2.876, 7.057, 24.698], [5.727, 8.805, 22.69], [4.241, 0.041, 21.048], [9.565, 0.058, 23.172], [6.979, 5.307, 24.275], [3.199, 8.807, 22.884], [0.436, 3.559, 24.643], [4.314, 7.059, 23.174], [5.687, 0.058, 24.646], [0.435, 0.058, 24.645], [7.591, 9.822, 16.963], [5.971, 3.697, 17.437], [10.353, 7.275, 18.673], [9.565, 7.058, 23.172], [2.066, 2.326, 19.494], [2.146, 2.963, 16.091], [10.372, 7.791, 14.842], [3.478, 2.722, 14.808], [6.169, 10.377, 19.133], [2.387, 8.61, 11.59], [8.667, 1.612, 14.479], [4.008, 9.497, 14.833], [0.635, 6.223, 15.455], [9.533, 3.878, 15.912], [2.422, 8.846, 15.525], [10.361, 8.927, 16.346], [6.735, 6.572, 20.578], [7.387, 0.383, 14.11], [9.761, 4.757, 18.544], [6.884, 4.399, 19.179], [7.759, 2.451, 17.56], [6.955, 4.911, 16.137], [2.596, 6.658, 17.291], [2.255, 0.552, 17.512]]}, "structure_after_r2SCAN": {"cell_angstrom": [10.5, 10.5, 30.0], "elements": "O O O O Si O O Si O O O Si O O Si O O Si O O O O O O O O O O Si O Si O Si O O Si O Si O O O O Si O Si O O Si O O Si Si Si O O Si O O O O O Si Si O Si Si O Si Si Si O O O O O O O O O O O Hf Hf O Hf Hf O O O O O O O O O O O O O Hf O Hf O Hf O O O Hf O O O O Hf O O O O O Hf O Hf O Hf Hf Hf Hf Hf Hf Hf Hf O O O Hf Hf O O Hf O O O Hf O Hf O O Te Te O O O Te O Ba O O Ba Te O O O O Ba Ba", "tags": "10111101010011110011001101001001100010001001010101010111000000010100100111211111222121211122212122222212121112221111221211211111212212222222111211111111111111111111", "positions_angstrom": [[1.133, 2.076, 9.753], [8.316, 8.392, 5.478], [5.552, 3.32, 11.261], [1.892, 0.808, 11.849], [1.558, 2.313, 11.291], [9.015, 4.882, 12.27], [6.318, 6.711, 5.299], [4.18, 3.443, 10.382], [1.421, 1.264, 5.553], [6.33, 0.966, 10.354], [6.534, 1.057, 5.978], [5.37, 5.598, 5.991], [4.256, 9.813, 10.307], [4.174, 4.82, 9.509], [8.825, 9.076, 11.546], [0.24, 2.891, 12.068], [9.181, 1.003, 5.619], [1.27, 0.757, 8.85], [7.757, 9.923, 12.392], [8.056, 2.451, 11.793], [0.269, 9.429, 5.754], [5.67, 9.144, 5.786], [8.97, 7.578, 12.158], [3.469, 7.403, 9.33], [2.613, 5.385, 7.594], [6.841, 6.223, 11.492], [7.86, 4.992, 8.155], [8.038, 2.604, 7.336], [5.744, 6.719, 12.625], [3.978, 0.631, 5.754], [2.709, 4.539, 6.21], [9.113, 6.219, 10.023], [3.712, 8.32, 10.684], [3.137, 3.019, 6.507], [5.168, 0.045, 8.051], [8.206, 8.943, 8.378], [1.252, 9.912, 9.689], [0.126, 0.5, 6.137], [1.202, 4.577, 5.618], [2.591, 0.856, 7.923], [2.826, 3.326, 11.333], [9.595, 8.329, 7.8], [6.825, 8.054, 6.06], [4.656, 7.526, 11.701], [2.78, 1.459, 6.422], [4.154, 2.014, 9.559], [8.992, 4.563, 5.816], [8.438, 6.212, 11.496], [10.44, 6.802, 5.825], [5.997, 1.346, 12.984], [10.389, 5.257, 6.298], [1.327, 9.865, 11.312], [3.793, 6.082, 8.435], [10.306, 9.694, 11.798], [9.401, 3.658, 9.939], [6.498, 2.03, 11.59], [3.939, 5.173, 5.322], [8.042, 10.459, 7.813], [7.034, 8.044, 7.689], [0.086, 0.824, 7.749], [4.993, 6.322, 7.392], [9.786, 8.22, 6.184], [7.77, 4.099, 6.806], [8.309, 9.01, 9.998], [9.235, 4.966, 9.025], [4.958, 0.584, 9.554], [6.305, 4.276, 6.147], [5.329, 0.082, 6.428], [9.299, 3.441, 11.538], [7.97, 1.132, 6.701], [10.423, 5.112, 7.933], [3.833, 9.434, 16.329], [5.203, 5.461, 13.489], [6.371, 7.608, 13.82], [4.841, 6.159, 24.548], [0.803, 6.634, 20.373], [3.625, 2.414, 20.922], [9.027, 0.809, 18.821], [6.645, 0.953, 20.108], [8.33, 8.597, 18.915], [7.604, 0.907, 22.785], [0.884, 7.904, 24.174], [3.47, -0.845, 23.075], [4.221, 1.769, 15.721], [8.717, 2.657, 23.075], [-0.502, 4.751, 20.09], [4.882, 4.402, 22.592], [2.286, -0.15, 14.51], [4.272, 6.982, 15.845], [4.12, 1.382, 18.59], [7.283, 6.153, 24.6], [2.031, -0.845, 24.598], [2.355, 4.406, 22.786], [9.109, 2.686, 20.854], [-0.41, 6.157, 24.546], [1.247, 4.163, 19.453], [4.841, 2.655, 24.55], [-0.367, 7.903, 22.589], [2.031, 2.655, 24.602], [0.883, 4.405, 24.174], [7.282, -0.846, 24.598], [6.136, 7.904, 24.175], [3.504, 3.841, 17.783], [0.884, 0.903, 24.174], [3.515, 6.322, 20.954], [-0.368, 4.406, 22.588], [8.917, -0.81, 21.043], [2.441, 7.857, 20.452], [3.16, 7.84, 18.555], [2.354, 0.906, 22.786], [7.606, 7.904, 22.785], [7.603, 4.406, 22.784], [9.666, 7.876, 20.366], [6.228, 6.6, 17.568], [8.126, 6.211, 15.52], [0.688, 9.249, 19.94], [7.282, 2.656, 24.602], [4.882, 0.897, 22.592], [5.986, 5.958, 15.325], [-0.369, 0.896, 22.59], [2.617, 2.73, 19.267], [8.657, 6.137, 20.974], [6.134, 0.903, 24.176], [8.185, 7.266, 17.46], [4.928, 8.247, 17.578], [7.745, 2.531, 19.28], [-0.285, 0.647, 20.459], [7.224, -0.252, 18.45], [3.469, 2.656, 23.078], [4.693, 0.635, 20.399], [2.031, 6.154, 24.6], [4.882, 7.903, 22.592], [3.428, -0.857, 20.95], [8.72, -0.844, 23.073], [6.134, 4.405, 24.176], [2.354, 7.905, 22.785], [-0.409, 2.657, 24.544], [3.469, 6.157, 23.075], [4.842, -0.844, 24.548], [-0.41, -0.845, 24.546], [6.805, 9.041, 16.85], [5.179, 2.838, 17.315], [9.532, 6.368, 18.596], [8.72, 6.156, 23.073], [1.256, 1.306, 19.357], [1.331, 1.915, 16.14], [9.966, 6.896, 14.89], [2.606, 1.729, 14.803], [5.445, 9.448, 19.102], [2.333, 8.618, 11.557], [8.318, 0.969, 14.649], [3.282, 8.51, 14.773], [0.156, 5.326, 15.55], [8.973, 3.171, 16.003], [1.658, 7.797, 15.356], [9.745, 8.097, 16.338], [5.899, 5.711, 20.511], [6.928, -0.003, 14.041], [9.013, 3.862, 18.515], [6.1, 3.605, 19.02], [6.959, 1.623, 17.479], [6.093, 4.113, 15.987], [1.894, 5.786, 17.47], [1.258, -0.504, 17.4]]}, "run_times": ["melt and quench of 2 cells with the learned potential PET-MAD, 64 runs (164 atoms): 2,436 to 5,922 s each on 4 vCPUs (AMD EPYC, Intel Xeon).", "r²SCAN relaxation, 127 runs (164 atoms): 134 to 1,048 s each on 16 vCPUs (AMD EPYC, Intel Xeon).", "HSE06 single point, 4 runs (164 atoms): 400 to 877 s each on 16 vCPUs (AMD EPYC, Intel Xeon)."]}